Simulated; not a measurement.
{"formula": "TlAgThCl6", "space_group": "P-31c", "property": "effective masses", "method": {"name": "r²SCAN+rVV10 without spin–orbit coupling or phonons, as the bare bands' conductivity masses, averaged over each edge's carriers at 300 K", "program": "The DFT code and BoltzTraP2 26.3.1"}, "notes": ["A carrier's mass is the harmonic mean over directions.", "The distance to the next band is the least at one k-point, among the states within 0.1 eV of the edge.", "A density-of-states mass gives the effective density of states at 300 K, and can lie under the conductivity mass where a band isn't parabolic.", "Values are capped at 50 mₑ. A heavier mass is only rough, and the interpolation's noise can make it far too light.", "In reality an actinide's 5f bands are much changed by spin–orbit coupling and by correlation, which are left out, so the figures for any edge that is made of them are only a rough guide.", "Coordinates of k are in the reciprocal axes of the conventional cell.", "The remaining notes are on the crystal's structure and ground state.", "r²SCAN+rVV10 puts Cu's and Ag's filled d levels too high, so such a compound's gap is typically 1 to 2 eV too narrow, and can close.", "With spin–orbit coupling a gap in r²SCAN+rVV10 is usually too narrow, so it needn't be nearer the real one than the gap without."], "caution": "Some of these results are doubtful; see the notes after them.", "values": {"electron_mass_mₑ": "over 50", "electron_masses_by_direction_mₑ": {"in the ab plane": "over 50", "along c": "over 50"}, "electron_density_of_states_mass_mₑ": 30, "effective_density_of_conduction_states_at_300_K_per_cm3": 4.1e+21, "conduction_bottom_at": "Γ", "distance_to_the_next_conduction_band_eV": 0.0, "hole_mass_mₑ": 2.1, "hole_masses_by_direction_mₑ": {"in the ab plane": 2.1, "along c": 2.1}, "hole_density_of_states_mass_mₑ": 3.0, "effective_density_of_valence_states_at_300_K_per_cm3": 1.3e+20, "valence_top_at": "near k = (0.33, 0.33, 0.44)", "distance_to_the_next_valence_band_eV": 0.03}, "structure": {"cell": {"a": 6.956, "c": 13.675}, "sites": [["Tl", "2b", 0, 0, 0], ["Ag", "2c", "1/3", "2/3", 0.25], ["Th", "2d", "2/3", "1/3", 0.25], ["Cl", "12i", 0.0053, 0.368, 0.6346]], "relaxed_in": "r²SCAN+rVV10", "starting_structure": "a calculated one from the Alexandria database"}, "ground_state": {"method": "r²SCAN+rVV10", "program": "dft", "energy_above_hull_meV_per_atom": 72, "magnetic_order": "none"}, "notes_on_the_results": {"notes": ["Electrons, whose edge lies at Γ: 390 mₑ in the ab plane and 150 along c, with a harmonic mean of 250. Their density-of-states mass, with all bands and valleys, is 29.7 mₑ. At the edge's own wavevector, the next band lies 0.03 eV higher. Among the states within 0.1 eV of the edge, that vertical distance falls to zero.", "The interpolation failed our checks on a uniform k-mesh of 108 points, so these masses are from one of 324, with any finer points near the band edges."], "on_the_method": {"known_error": "We have no test on bands as narrow as its electrons', whose masses depend strongly on the functional, and whose real carriers often hop as small polarons."}}, "run_times": {"this_property": ["r²SCAN+rVV10 single point with band energies, 12 runs (18 atoms, 32 k-points): from 5 s (bands at 17 k-points) to 76 s (bands at 320 k-points) on 16 vCPUs, summing to 6.4 min.", "r²SCAN+rVV10 single point with band energies, 2 runs (18 atoms, 32 k-points, bands at 2 k-points): 14 to 15 s each on 4 vCPUs (AMD EPYC).", "BoltzTraP2, band interpolation and Boltzmann transport, 2 runs (18 atoms, 20 bands): 14 s (177 irreducible k-points) and 39 s (626 irreducible k-points) on 4 vCPUs (AMD EPYC).", "Together these used 1.8 vCPU-hours."]}}